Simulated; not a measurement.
{"formula": "Nb2Co2InSb", "space_group": "I-42d", "property": "relaxed structure and formation energy", "method": {"name": "r²SCAN", "program": "dft", "known_error": "On alloys and other crystals with few anions or none in our tests, it missed measured formation enthalpies by 0.05 eV per atom and volumes by 1.5% on average. Its competing phases and elements may have used one too. Put on one zero, their energies agreed within 0.13 meV per atom in nine of ten, but about one magnetic run in fifty ended in another state."}, "notes": ["A learned potential took the relaxation's first steps, and DFT finished it. No distortion of lower symmetry was looked for, except any that an order of spins or orbitals brings, so the crystal may be unstable against one.", "The values with spin–orbit coupling rest on a further run, with no atom moved. All the others leave it out.", "The hull is built from a list of measured and predicted phases of these elements, in the same method. Most of those were relaxed by a learned potential and then loosely by DFT, which in a few left the potential's cell as it was.", "In our tests the cohesive energies of 22 transition metals missed by 0.4 eV per atom on average, and a compound carries its elements' errors in proportion.", "Our list of phases has no other structure of this formula, so none was compared.", "r²SCAN puts the magnetic metals Cr, Fe and Co too low in energy beside many of their compounds, so one that has been made can seem unstable, most of all where that element is among its competing phases. In our tests, the formation energies of CoSb, Co₂P, Zr₂Co, HfCo₂, FeGe, FeSi and Cr₃Si lay about 0.1 to 0.2 eV per atom above measured ones, but those of Pt's alloys with Cr or Fe (CrPt₃, FePt, FePt₃ and Fe₃Pt) lay about as far below.", "In an intermetallic compound, boride, carbide or silicide of a transition metal, the gap in r²SCAN can be too wide as well as too narrow."], "structure": {"cell": {"a": 5.924, "c": 11.856}, "sites": [["Nb", "8c", 0, 0, 0.2473], ["Co", "8d", 0.2622, 0.25, 0.125], ["In", "4a", 0, 0, 0], ["Sb", "4b", 0, 0, 0.5]], "relaxed_in": "r²SCAN", "before_relaxation": {"source": "a calculated one from the Open Quantum Materials Database", "space_group": "I-42d", "cell": {"a": 5.952, "c": 11.919}, "sites": [["Nb", "8c", 0, 0, 0.2476], ["Co", "8d", 0.2617, 0.25, 0.125], ["In", "4a", 0, 0, 0], ["Sb", "4b", 0, 0, 0.5]]}}, "values": {"formation_energy_eV_per_atom": -0.263, "energy_above_hull_meV_per_atom": 0, "cohesive_energy_eV_per_atom": 4.81, "band_gap_eV": 0.82, "gap_is_direct": true, "least_direct_gap_eV": 0.82, "density_g_per_cm3": 8.62, "volume_Å3_per_atom": 17.34, "magnetic_order": "none", "formation_energy_with_spin_orbit_eV_per_atom": -0.264, "band_gap_with_spin_orbit_eV": 0.76, "least_direct_gap_with_spin_orbit_eV": 0.76, "dimensions_of_bonding": 3, "is_polar": false, "nearest_neighbours_Å": {"Co–Sb": 2.52, "Nb–Co": 2.54, "Co–In": 2.61}, "neighbours": {"Nb": "4 Co (2 at 2.54 and 2 at 2.59 Å), 3 In (1 at 2.93 and 2 at 2.96 Å) and 3 Sb (2 at 2.96 and 1 at 3.00 Å)", "Co": "2 Sb at 2.52 Å, 4 Nb (2 at 2.54 and 2 at 2.59 Å) and 2 In at 2.61 Å", "In": "4 Co at 2.61 Å and 6 Nb (2 at 2.93 and 4 at 2.96 Å)", "Sb": "4 Co at 2.52 Å and 6 Nb (4 at 2.96 and 2 at 3.00 Å)"}, "lowest_mixture_of_other_formulas": [{"formula": "Co2NbIn", "space_group": "Fm-3m", "share_of_atoms": 0.4, "formation_energy_eV_per_atom": -0.133, "structure_is_by_analogy": true}, {"formula": "Nb4Co5Sb5", "space_group": "I-4", "share_of_atoms": 0.373, "formation_energy_eV_per_atom": -0.366, "structure_is_from": "OQMD"}, {"formula": "Nb3Sb", "space_group": "Pm-3n", "share_of_atoms": 0.133, "formation_energy_eV_per_atom": -0.364, "structure_is_from": "the Materials Project"}, {"formula": "Nb2In5", "space_group": "P4/mbm", "share_of_atoms": 0.093, "formation_energy_eV_per_atom": -0.135, "structure_is_by_analogy": true}], "energy_above_that_mixture_meV_per_atom": -12}, "notes_on_the_results": {"notes": ["The formation energy is relative to bcc Nb, ferromagnetic fcc Co (lower in r²SCAN than its usual form), tetragonal In and rhombohedral Sb.", "No moments survive from a start with parallel spins.", "The band gap is direct, at Γ."]}, "run_times": {"relaxation_and_ground_state": ["The learned potential PET-OMat, first guess at the structure, which DFT may not use (12 atoms): 11 s on 4 vCPUs (AMD EPYC).", "r²SCAN single point, 4 runs (12 atoms): from 14 s (75 k-points) to 32 s (256 k-points) on 4 vCPUs (AMD EPYC), summing to 88 s.", "r²SCAN relaxation (12 atoms, 5×5×5 k-mesh, 5 steps): 22 s on 4 vCPUs (AMD EPYC).", "r²SCAN single point with band energies, 2 runs (12 atoms, 147 k-points): 20 s (bands at 3 k-points) and 40 s (bands at 70 k-points) on 4 vCPUs (AMD EPYC).", "r²SCAN+SOC single point with band energies (12 atoms, 75 k-points, bands at 7 k-points): 16 s on 16 vCPUs (AMD EPYC).", "Together these used 16 vCPU-minutes."]}}